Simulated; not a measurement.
{"formula": "NbCo4Ru", "space_group": "F-43m", "property": "Mössbauer parameters", "of": {"nucleus": "99Ru"}, "method": {"name": "r²SCAN", "program": "dft", "known_error": "In our tests its isomer shifts missed 11 measured ones by 0.06 mm/s on average, of a range of 1.9."}, "notes": ["The parameters are for atoms at rest. Velocities are for the γ ray of 89.4 keV.", "The hyperfine field rests on the calculated magnetic order, leaves out its orbital and dipolar parts, which can be as large, and isn't given as a value. In our tests on two oxides, with parallel spins, it was 0.9 and 2.9 times the measured one.", "The isomer shift is against Ru metal, from the density at the nucleus by a straight line that is fitted to the measured shifts of 11 sites. Four of those are complex ions, which we calculated in salts of our own choice.", "The remaining notes are on the crystal's structure and ground state.", "r²SCAN puts the magnetic metals Cr, Fe and Co too low in energy beside many of their compounds, so one that has been made can seem unstable, most of all where that element is among its competing phases.", "r²SCAN can give a metal moments that are too large, or that the real one lacks, and can choose the wrong order."], "caution": "The crystal's structure or ground state is in some doubt; see the notes after the results.", "values": {"sites": {"Ru": {"isomer_shift_mm_per_s": -0.18, "quadrupole_coupling_mm_per_s": 0, "contact_hyperfine_field_T": null}}}, "structure": {"cell": {"a": 6.664}, "sites": [["Nb", "4a", 0, 0, 0], ["Co", "16e", 0.625, 0.625, 0.625], ["Ru", "4c", 0.25, 0.25, 0.25]], "relaxed_in": "r²SCAN", "starting_structure": "a calculated one from the Alexandria database"}, "ground_state": {"method": "r²SCAN", "program": "dft", "energy_above_hull_meV_per_atom": 13, "magnetic_order": "ferromagnetic"}, "notes_on_the_results": {"notes": ["At Ru the calculation gives a contact hyperfine field of −13.5 T, counted as positive along the crystal's net spin moment.", "By Löwdin's projections, Ru's d orbitals hold 7.41 electrons. These counts move charge from anions to cations, so they compare only between sites with like neighbours, and to about 0.03 electron.", "The remaining notes are on the crystal's structure and ground state.", "The ground state leaves out spin–orbit coupling, which is strong on Ru, and can change or remove the moments, and with them the order and any gap."]}, "run_times": {"this_property": ["r²SCAN single point with electric field gradients, 2 runs (6 atoms, spin-polarised): 92 s (14×14×14 k-mesh) and 2.2 min (17×17×17 k-mesh) on 4 vCPUs (AMD EPYC).", "r²SCAN single point (6 atoms, 11×11×11 k-mesh, spin-polarised): 65 s on 4 vCPUs (AMD EPYC).", "Together these used 19 vCPU-minutes."]}}